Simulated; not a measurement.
{"formula": "SrTiSi3O9", "space_group": "P-6c2", "property": "electric field gradients and quadrupole couplings", "method": {"name": "r²SCAN", "program": "dft", "known_error": "In our tests on 74 crystals, 83 quadrupole couplings of various elements lay typically 10% from the measured ones, and within 25% four times in five, though small ones can be far off."}, "notes": ["The gradients are for atoms at rest. Vzz is the tensor's principal value of largest size. A coupling is the size of eQVzz/h, for the isotope's tabulated quadrupole moment Q (Stone, IAEA, INDC(NDS)-0833, 2021). A site's number counts its element's sites in the structure's order.", "The remaining notes are on the crystal's structure and ground state.", "In a wide-gap oxide of Ti, V, Nb, Ta, Mo or W, the gap in r²SCAN is typically 0 to 15% below the measured edge of absorption, by our tests."], "values": {"sites": {"Sr": {"Vzz_1e21_V_per_m2": 7.58, "asymmetry": 0.0, "isotope": "87Sr", "quadrupole_coupling_size_MHz": 55.9, "highest_NQR_line_MHz": 9.32}, "Ti": {"Vzz_1e21_V_per_m2": -0.088, "asymmetry": 0.0, "Vzz_axis": "along c", "isotope": "49Ti", "quadrupole_coupling_size_MHz": 0.527, "highest_NQR_line_MHz": 0.113}, "Si": {"Vzz_1e21_V_per_m2": 2.59, "asymmetry": 0.64}, "O1": {"Vzz_1e21_V_per_m2": 7.83, "asymmetry": 0.36, "isotope": "17O", "quadrupole_coupling_size_MHz": 4.85, "highest_NQR_line_MHz": 1.42}, "O2": {"Vzz_1e21_V_per_m2": 4.92, "asymmetry": 0.51, "isotope": "17O", "quadrupole_coupling_size_MHz": 3.04, "highest_NQR_line_MHz": 0.873}}}, "structure": {"cell": {"a": 6.515, "c": 9.82}, "sites": [["Sr", "2a", 0, 0, 0], ["Ti", "2c", "1/3", "2/3", 0], ["Si", "6k", 0.4383, 0.0429, 0.25], ["O", "6k", 0.4104, 0.2791, 0.25], ["O", "12l", 0.0978, 0.4086, 0.1124]], "relaxed_in": "r²SCAN", "starting_structure": "a guess, made by putting other elements into a known structure and scaling its cell"}, "ground_state": {"method": "r²SCAN", "program": "dft", "energy_above_hull_meV_per_atom": 8, "magnetic_order": "none"}, "run_times": {"this_property": ["r²SCAN single point with electric field gradients (28 atoms, 144 k-points): 23 s on 4 vCPUs (AMD EPYC)."]}}